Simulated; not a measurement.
{"series": "A molecule breaks one of a surface atom's bonds (the etchant: HF; the proton's relay: none; the surface: Ge(111), with one F on each top Ge atom; the site: 1; the atom's end groups at first: F; the kind of bond: one to the solid; the earlier steps' gas: F₂)", "what_changes": "the number of earlier steps on that atom", "about": "These values are gathered from the members' own records, and the series may have further members that aren't given here. A pair of members is compared in the methods that have both. The methods disagree on it if two put it in opposite orders, each by more than any stated margin, and it's otherwise too close to tell if one is within that margin. Signs are counted likewise. A percentage is null where the mean size is within the margin. Agreement between methods doesn't show that they're right.", "quantities": [{"quantity": "the barrier from the lowest earlier minimum on the surface to the saddle, in eV", "methods_and_checks": [{"for": ["0, (*Ge)₃GeF, bond to *Ge (a back bond)"], "about": "Plane-wave PAW DFT on slabs in VASP 6.6.1, with no zero-point terms. A learned potential proposed the structures, r²SCAN+rVV10 converged them, and any other method is a single point on those. Where 17 saddles from the same search were set against experiments, mostly for small molecules on silicon and metals, r²SCAN+rVV10's energy from the gas was off by 0.38 eV on average (70% of their mean size), and too low in 16. Against seven measured activation energies of eliminations from silanes, halodisilanes and germanes in the gas, r²SCAN+rVV10 with zero-point terms was off by 0.18 eV on average (8%), and missed our mark on the changes between like reactions (0.28 eV off, or about 100% of their mean size). On those molecules ωB97M-V (7%) and CCSD(T) (5%) met our marks. The highest step of one atom's removal didn't predict the measured activation energies of eight whole etches of Si and SiO₂, and missed our mark. Three of those, all by halogens or their atoms, had a stage for which no path to a stable product was found, and the other five were off by 0.8 eV on average (about 80%). These checks, and any counts of repeated searches, are from calculations in our DFT code, another code. The quickest 26 of 28 steps that were searched afresh in both codes had the same sort of outcome, though in one a search found only a part of the path. Their r²SCAN+rVV10 barriers and other energies differed by a mean 0.018 eV (under 2%), and by at most 0.05 eV but for two reaction energies (0.13 and 0.28 eV), whose searches probably found different products. The other 2 weren't compared. RPBE has no dispersion term, so can put a state that dispersion binds, as it does a large adsorbed molecule, far too high. The methods' agreement is therefore also counted without it. A value “on a cluster” is a hybrid's on the slab, corrected to the named method on a cluster that is cut from it, and so isn't independent of that hybrid's."}, {"for": ["1, (*Ge)₂GeF₂, bond to *Ge (a back bond)"], "about": "Plane-wave PAW DFT on slabs in VASP 6.6.1, with no zero-point terms. A learned potential proposed the structures, r²SCAN+rVV10 converged them, and any other method is a single point on those. Where 17 saddles from the same search were set against experiments, mostly for small molecules on silicon and metals, r²SCAN+rVV10's energy from the gas was off by 0.38 eV on average (70% of their mean size), and too low in 16. Against seven measured activation energies of eliminations from silanes, halodisilanes and germanes in the gas, r²SCAN+rVV10 with zero-point terms was off by 0.18 eV on average (8%), and missed our mark on the changes between like reactions (0.28 eV off, or about 100% of their mean size). On those molecules ωB97M-V (7%) and CCSD(T) (5%) met our marks. The highest step of one atom's removal didn't predict the measured activation energies of eight whole etches of Si and SiO₂, and missed our mark. Three of those, all by halogens or their atoms, had a stage for which no path to a stable product was found, and the other five were off by 0.8 eV on average (about 80%). These checks, and any counts of repeated searches, are from calculations in our DFT code, another code. The quickest 26 of 28 steps that were searched afresh in both codes had the same sort of outcome, though in one a search found only a part of the path. Their r²SCAN+rVV10 barriers and other energies differed by a mean 0.018 eV (under 2%), and by at most 0.05 eV but for two reaction energies (0.13 and 0.28 eV), whose searches probably found different products. The other 2 weren't compared. RPBE has no dispersion term, so can put a state that dispersion binds, as it does a large adsorbed molecule, far too high. The methods' agreement is therefore also counted without it."}], "members": [{"member": "0, (*Ge)₃GeF, bond to *Ge (a back bond)", "note": "Its own record lists a doubt.", "r²SCAN+rVV10": 1.86, "HSE06-D3(BJ)": 2.05, "rev-vdW-DF2": 1.81, "RPBE": 1.91, "ωB97M-V on a cluster": 2.11}, {"member": "1, (*Ge)₂GeF₂, bond to *Ge (a back bond)", "note": "Its own record lists a doubt. In the surface before the step F74 lies 1.9 Å under Ge46, where it may not get directly from the gas.", "r²SCAN+rVV10": 1.35, "HSE06-D3(BJ)": 1.44, "rev-vdW-DF2": 1.05, "RPBE": 0.99}], "agreement": {"margin": 0.03, "all methods but RPBE and ωB97M-V on a cluster": {"on_each_member's_sign": {"agree": 2, "disagree": 0}, "on_each_pair's_order": {"agree": 1, "disagree": 0}}, "all methods": {"on_each_member's_sign": {"agree": 2, "disagree": 0}, "on_each_pair's_order": {"agree": 1, "disagree": 0}}, "HSE06-D3(BJ) against r²SCAN+rVV10": {"on_each_member's_sign": {"agree": 2, "disagree": 0}, "on_each_pair's_order": {"agree": 1, "disagree": 0}, "mean_difference": 0.14, "mean_absolute_difference_as_percent_of_the_mean_size": 8.7, "mean_absolute_difference_in_changes_between_members_as_percent_of_their_mean_size": 19.6}, "rev-vdW-DF2 against r²SCAN+rVV10": {"on_each_member's_sign": {"agree": 2, "disagree": 0}, "on_each_pair's_order": {"agree": 1, "disagree": 0}, "mean_difference": -0.175, "mean_absolute_difference_as_percent_of_the_mean_size": 10.9, "mean_absolute_difference_in_changes_between_members_as_percent_of_their_mean_size": 49.0}, "RPBE against r²SCAN+rVV10": {"on_each_member's_sign": {"agree": 2, "disagree": 0}, "on_each_pair's_order": {"agree": 1, "disagree": 0}, "mean_difference": -0.155, "mean_absolute_difference_as_percent_of_the_mean_size": 12.8, "mean_absolute_difference_in_changes_between_members_as_percent_of_their_mean_size": 80.4}}}, {"quantity": "the largest rise on the whole way from the reactants to the products, any desorption included, in eV", "methods_and_checks": [{"for": ["0, (*Ge)₃GeF, bond to *Ge (a back bond)"], "about": "Plane-wave PAW DFT on slabs in VASP 6.6.1, with no zero-point terms. A learned potential proposed the structures, r²SCAN+rVV10 converged them, and any other method is a single point on those. Where 17 saddles from the same search were set against experiments, mostly for small molecules on silicon and metals, r²SCAN+rVV10's energy from the gas was off by 0.38 eV on average (70% of their mean size), and too low in 16. Against seven measured activation energies of eliminations from silanes, halodisilanes and germanes in the gas, r²SCAN+rVV10 with zero-point terms was off by 0.18 eV on average (8%), and missed our mark on the changes between like reactions (0.28 eV off, or about 100% of their mean size). On those molecules ωB97M-V (7%) and CCSD(T) (5%) met our marks. The highest step of one atom's removal didn't predict the measured activation energies of eight whole etches of Si and SiO₂, and missed our mark. Three of those, all by halogens or their atoms, had a stage for which no path to a stable product was found, and the other five were off by 0.8 eV on average (about 80%). These checks, and any counts of repeated searches, are from calculations in our DFT code, another code. The quickest 26 of 28 steps that were searched afresh in both codes had the same sort of outcome, though in one a search found only a part of the path. Their r²SCAN+rVV10 barriers and other energies differed by a mean 0.018 eV (under 2%), and by at most 0.05 eV but for two reaction energies (0.13 and 0.28 eV), whose searches probably found different products. The other 2 weren't compared. RPBE has no dispersion term, so can put a state that dispersion binds, as it does a large adsorbed molecule, far too high. The methods' agreement is therefore also counted without it. A value “on a cluster” is a hybrid's on the slab, corrected to the named method on a cluster that is cut from it, and so isn't independent of that hybrid's."}, {"for": ["1, (*Ge)₂GeF₂, bond to *Ge (a back bond)"], "about": "Plane-wave PAW DFT on slabs in VASP 6.6.1, with no zero-point terms. A learned potential proposed the structures, r²SCAN+rVV10 converged them, and any other method is a single point on those. Where 17 saddles from the same search were set against experiments, mostly for small molecules on silicon and metals, r²SCAN+rVV10's energy from the gas was off by 0.38 eV on average (70% of their mean size), and too low in 16. Against seven measured activation energies of eliminations from silanes, halodisilanes and germanes in the gas, r²SCAN+rVV10 with zero-point terms was off by 0.18 eV on average (8%), and missed our mark on the changes between like reactions (0.28 eV off, or about 100% of their mean size). On those molecules ωB97M-V (7%) and CCSD(T) (5%) met our marks. The highest step of one atom's removal didn't predict the measured activation energies of eight whole etches of Si and SiO₂, and missed our mark. Three of those, all by halogens or their atoms, had a stage for which no path to a stable product was found, and the other five were off by 0.8 eV on average (about 80%). These checks, and any counts of repeated searches, are from calculations in our DFT code, another code. The quickest 26 of 28 steps that were searched afresh in both codes had the same sort of outcome, though in one a search found only a part of the path. Their r²SCAN+rVV10 barriers and other energies differed by a mean 0.018 eV (under 2%), and by at most 0.05 eV but for two reaction energies (0.13 and 0.28 eV), whose searches probably found different products. The other 2 weren't compared. RPBE has no dispersion term, so can put a state that dispersion binds, as it does a large adsorbed molecule, far too high. The methods' agreement is therefore also counted without it."}], "members": [{"member": "0, (*Ge)₃GeF, bond to *Ge (a back bond)", "note": "Its own record lists a doubt.", "r²SCAN+rVV10": 1.86, "HSE06-D3(BJ)": 2.05, "rev-vdW-DF2": 1.81, "RPBE": 2.04, "ωB97M-V on a cluster": 2.11}, {"member": "1, (*Ge)₂GeF₂, bond to *Ge (a back bond)", "note": "Its own record lists a doubt. In the surface before the step F74 lies 1.9 Å under Ge46, where it may not get directly from the gas.", "r²SCAN+rVV10": 1.35, "HSE06-D3(BJ)": 1.44, "rev-vdW-DF2": 1.05, "RPBE": 1.02}], "agreement": {"margin": 0.03, "all methods but RPBE and ωB97M-V on a cluster": {"on_each_member's_sign": {"agree": 2, "disagree": 0}, "on_each_pair's_order": {"agree": 1, "disagree": 0}}, "all methods": {"on_each_member's_sign": {"agree": 2, "disagree": 0}, "on_each_pair's_order": {"agree": 1, "disagree": 0}}, "HSE06-D3(BJ) against r²SCAN+rVV10": {"on_each_member's_sign": {"agree": 2, "disagree": 0}, "on_each_pair's_order": {"agree": 1, "disagree": 0}, "mean_difference": 0.14, "mean_absolute_difference_as_percent_of_the_mean_size": 8.7, "mean_absolute_difference_in_changes_between_members_as_percent_of_their_mean_size": 19.6}, "rev-vdW-DF2 against r²SCAN+rVV10": {"on_each_member's_sign": {"agree": 2, "disagree": 0}, "on_each_pair's_order": {"agree": 1, "disagree": 0}, "mean_difference": -0.175, "mean_absolute_difference_as_percent_of_the_mean_size": 10.9, "mean_absolute_difference_in_changes_between_members_as_percent_of_their_mean_size": 49.0}, "RPBE against r²SCAN+rVV10": {"on_each_member's_sign": {"agree": 2, "disagree": 0}, "on_each_pair's_order": {"agree": 1, "disagree": 0}, "mean_difference": -0.075, "mean_absolute_difference_as_percent_of_the_mean_size": 15.9, "mean_absolute_difference_in_changes_between_members_as_percent_of_their_mean_size": 100.0}}}, {"quantity": "the saddle's energy from the gas, in eV", "methods_and_checks": [{"for": ["0, (*Ge)₃GeF, bond to *Ge (a back bond)"], "about": "Plane-wave PAW DFT on slabs in VASP 6.6.1, with no zero-point terms. A learned potential proposed the structures, r²SCAN+rVV10 converged them, and any other method is a single point on those. Where 17 saddles from the same search were set against experiments, mostly for small molecules on silicon and metals, r²SCAN+rVV10's energy from the gas was off by 0.38 eV on average (70% of their mean size), and too low in 16. Against seven measured activation energies of eliminations from silanes, halodisilanes and germanes in the gas, r²SCAN+rVV10 with zero-point terms was off by 0.18 eV on average (8%), and missed our mark on the changes between like reactions (0.28 eV off, or about 100% of their mean size). On those molecules ωB97M-V (7%) and CCSD(T) (5%) met our marks. The highest step of one atom's removal didn't predict the measured activation energies of eight whole etches of Si and SiO₂, and missed our mark. Three of those, all by halogens or their atoms, had a stage for which no path to a stable product was found, and the other five were off by 0.8 eV on average (about 80%). These checks, and any counts of repeated searches, are from calculations in our DFT code, another code. The quickest 26 of 28 steps that were searched afresh in both codes had the same sort of outcome, though in one a search found only a part of the path. Their r²SCAN+rVV10 barriers and other energies differed by a mean 0.018 eV (under 2%), and by at most 0.05 eV but for two reaction energies (0.13 and 0.28 eV), whose searches probably found different products. The other 2 weren't compared. RPBE has no dispersion term, so can put a state that dispersion binds, as it does a large adsorbed molecule, far too high. The methods' agreement is therefore also counted without it. A value “on a cluster” is a hybrid's on the slab, corrected to the named method on a cluster that is cut from it, and so isn't independent of that hybrid's."}, {"for": ["1, (*Ge)₂GeF₂, bond to *Ge (a back bond)"], "about": "Plane-wave PAW DFT on slabs in VASP 6.6.1, with no zero-point terms. A learned potential proposed the structures, r²SCAN+rVV10 converged them, and any other method is a single point on those. Where 17 saddles from the same search were set against experiments, mostly for small molecules on silicon and metals, r²SCAN+rVV10's energy from the gas was off by 0.38 eV on average (70% of their mean size), and too low in 16. Against seven measured activation energies of eliminations from silanes, halodisilanes and germanes in the gas, r²SCAN+rVV10 with zero-point terms was off by 0.18 eV on average (8%), and missed our mark on the changes between like reactions (0.28 eV off, or about 100% of their mean size). On those molecules ωB97M-V (7%) and CCSD(T) (5%) met our marks. The highest step of one atom's removal didn't predict the measured activation energies of eight whole etches of Si and SiO₂, and missed our mark. Three of those, all by halogens or their atoms, had a stage for which no path to a stable product was found, and the other five were off by 0.8 eV on average (about 80%). These checks, and any counts of repeated searches, are from calculations in our DFT code, another code. The quickest 26 of 28 steps that were searched afresh in both codes had the same sort of outcome, though in one a search found only a part of the path. Their r²SCAN+rVV10 barriers and other energies differed by a mean 0.018 eV (under 2%), and by at most 0.05 eV but for two reaction energies (0.13 and 0.28 eV), whose searches probably found different products. The other 2 weren't compared. RPBE has no dispersion term, so can put a state that dispersion binds, as it does a large adsorbed molecule, far too high. The methods' agreement is therefore also counted without it."}], "members": [{"member": "0, (*Ge)₃GeF, bond to *Ge (a back bond)", "note": "Its own record lists a doubt.", "r²SCAN+rVV10": 1.46, "HSE06-D3(BJ)": 1.79, "rev-vdW-DF2": 1.53, "RPBE": 2.04, "ωB97M-V on a cluster": 1.81}, {"member": "1, (*Ge)₂GeF₂, bond to *Ge (a back bond)", "note": "Its own record lists a doubt. In the surface before the step F74 lies 1.9 Å under Ge46, where it may not get directly from the gas.", "r²SCAN+rVV10": 0.95, "HSE06-D3(BJ)": 1.17, "rev-vdW-DF2": 0.75, "RPBE": 1.02}], "agreement": {"margin": 0.03, "all methods but RPBE and ωB97M-V on a cluster": {"on_each_member's_sign": {"agree": 2, "disagree": 0}, "on_each_pair's_order": {"agree": 1, "disagree": 0}}, "all methods": {"on_each_member's_sign": {"agree": 2, "disagree": 0}, "on_each_pair's_order": {"agree": 1, "disagree": 0}}, "HSE06-D3(BJ) against r²SCAN+rVV10": {"on_each_member's_sign": {"agree": 2, "disagree": 0}, "on_each_pair's_order": {"agree": 1, "disagree": 0}, "mean_difference": 0.275, "mean_absolute_difference_as_percent_of_the_mean_size": 22.8, "mean_absolute_difference_in_changes_between_members_as_percent_of_their_mean_size": 21.6}, "rev-vdW-DF2 against r²SCAN+rVV10": {"on_each_member's_sign": {"agree": 2, "disagree": 0}, "on_each_pair's_order": {"agree": 1, "disagree": 0}, "mean_difference": -0.065, "mean_absolute_difference_as_percent_of_the_mean_size": 11.2, "mean_absolute_difference_in_changes_between_members_as_percent_of_their_mean_size": 52.9}, "RPBE against r²SCAN+rVV10": {"on_each_member's_sign": {"agree": 2, "disagree": 0}, "on_each_pair's_order": {"agree": 1, "disagree": 0}, "mean_difference": 0.325, "mean_absolute_difference_as_percent_of_the_mean_size": 27.0, "mean_absolute_difference_in_changes_between_members_as_percent_of_their_mean_size": 100.0}}}, {"quantity": "the adsorption energy, in eV", "methods_and_checks": [{"for": ["0, (*Ge)₃GeF, bond to *Ge (a back bond)"], "about": "Plane-wave PAW DFT on slabs in VASP 6.6.1, with no zero-point terms. A learned potential proposed the structures, r²SCAN+rVV10 converged them, and any other method is a single point on those. Where 17 saddles from the same search were set against experiments, mostly for small molecules on silicon and metals, r²SCAN+rVV10's energy from the gas was off by 0.38 eV on average (70% of their mean size), and too low in 16. Against seven measured activation energies of eliminations from silanes, halodisilanes and germanes in the gas, r²SCAN+rVV10 with zero-point terms was off by 0.18 eV on average (8%), and missed our mark on the changes between like reactions (0.28 eV off, or about 100% of their mean size). On those molecules ωB97M-V (7%) and CCSD(T) (5%) met our marks. The highest step of one atom's removal didn't predict the measured activation energies of eight whole etches of Si and SiO₂, and missed our mark. Three of those, all by halogens or their atoms, had a stage for which no path to a stable product was found, and the other five were off by 0.8 eV on average (about 80%). These checks, and any counts of repeated searches, are from calculations in our DFT code, another code. The quickest 26 of 28 steps that were searched afresh in both codes had the same sort of outcome, though in one a search found only a part of the path. Their r²SCAN+rVV10 barriers and other energies differed by a mean 0.018 eV (under 2%), and by at most 0.05 eV but for two reaction energies (0.13 and 0.28 eV), whose searches probably found different products. The other 2 weren't compared. RPBE has no dispersion term, so can put a state that dispersion binds, as it does a large adsorbed molecule, far too high. The methods' agreement is therefore also counted without it. A value “on a cluster” is a hybrid's on the slab, corrected to the named method on a cluster that is cut from it, and so isn't independent of that hybrid's."}, {"for": ["1, (*Ge)₂GeF₂, bond to *Ge (a back bond)"], "about": "Plane-wave PAW DFT on slabs in VASP 6.6.1, with no zero-point terms. A learned potential proposed the structures, r²SCAN+rVV10 converged them, and any other method is a single point on those. Where 17 saddles from the same search were set against experiments, mostly for small molecules on silicon and metals, r²SCAN+rVV10's energy from the gas was off by 0.38 eV on average (70% of their mean size), and too low in 16. Against seven measured activation energies of eliminations from silanes, halodisilanes and germanes in the gas, r²SCAN+rVV10 with zero-point terms was off by 0.18 eV on average (8%), and missed our mark on the changes between like reactions (0.28 eV off, or about 100% of their mean size). On those molecules ωB97M-V (7%) and CCSD(T) (5%) met our marks. The highest step of one atom's removal didn't predict the measured activation energies of eight whole etches of Si and SiO₂, and missed our mark. Three of those, all by halogens or their atoms, had a stage for which no path to a stable product was found, and the other five were off by 0.8 eV on average (about 80%). These checks, and any counts of repeated searches, are from calculations in our DFT code, another code. The quickest 26 of 28 steps that were searched afresh in both codes had the same sort of outcome, though in one a search found only a part of the path. Their r²SCAN+rVV10 barriers and other energies differed by a mean 0.018 eV (under 2%), and by at most 0.05 eV but for two reaction energies (0.13 and 0.28 eV), whose searches probably found different products. The other 2 weren't compared. RPBE has no dispersion term, so can put a state that dispersion binds, as it does a large adsorbed molecule, far too high. The methods' agreement is therefore also counted without it."}], "members": [{"member": "0, (*Ge)₃GeF, bond to *Ge (a back bond)", "note": "Its own record lists a doubt.", "r²SCAN+rVV10": -0.41, "HSE06-D3(BJ)": -0.25, "rev-vdW-DF2": -0.28, "RPBE": 0.13, "ωB97M-V on a cluster": -0.3}, {"member": "1, (*Ge)₂GeF₂, bond to *Ge (a back bond)", "note": "Its own record lists a doubt. In the surface before the step F74 lies 1.9 Å under Ge46, where it may not get directly from the gas.", "r²SCAN+rVV10": -0.41, "HSE06-D3(BJ)": -0.27, "rev-vdW-DF2": -0.3, "RPBE": 0.04}], "agreement": {"margin": 0.03, "all methods but RPBE and ωB97M-V on a cluster": {"on_each_member's_sign": {"agree": 2, "disagree": 0}, "on_each_pair's_order": {"agree": 0, "disagree": 0, "too_close_to_tell": 1}}, "all methods": {"on_each_member's_sign": {"agree": 0, "disagree": 2}, "on_each_pair's_order": {"agree": 0, "disagree": 0, "too_close_to_tell": 1}}, "HSE06-D3(BJ) against r²SCAN+rVV10": {"on_each_member's_sign": {"agree": 2, "disagree": 0}, "on_each_pair's_order": {"agree": 0, "disagree": 0, "too_close_to_tell": 1}, "mean_difference": 0.15, "mean_absolute_difference_as_percent_of_the_mean_size": 36.6, "mean_absolute_difference_in_changes_between_members_as_percent_of_their_mean_size": null}, "rev-vdW-DF2 against r²SCAN+rVV10": {"on_each_member's_sign": {"agree": 2, "disagree": 0}, "on_each_pair's_order": {"agree": 0, "disagree": 0, "too_close_to_tell": 1}, "mean_difference": 0.12, "mean_absolute_difference_as_percent_of_the_mean_size": 29.3, "mean_absolute_difference_in_changes_between_members_as_percent_of_their_mean_size": null}, "RPBE against r²SCAN+rVV10": {"on_each_member's_sign": {"agree": 0, "disagree": 2}, "on_each_pair's_order": {"agree": 0, "disagree": 0, "too_close_to_tell": 1}, "mean_difference": 0.495, "mean_absolute_difference_as_percent_of_the_mean_size": 120.7, "mean_absolute_difference_in_changes_between_members_as_percent_of_their_mean_size": null}}}, {"quantity": "the reaction energy, in eV", "methods_and_checks": [{"for": ["0, (*Ge)₃GeF, bond to *Ge (a back bond)"], "about": "Plane-wave PAW DFT on slabs in VASP 6.6.1, with no zero-point terms. A learned potential proposed the structures, r²SCAN+rVV10 converged them, and any other method is a single point on those. Where 17 saddles from the same search were set against experiments, mostly for small molecules on silicon and metals, r²SCAN+rVV10's energy from the gas was off by 0.38 eV on average (70% of their mean size), and too low in 16. Against seven measured activation energies of eliminations from silanes, halodisilanes and germanes in the gas, r²SCAN+rVV10 with zero-point terms was off by 0.18 eV on average (8%), and missed our mark on the changes between like reactions (0.28 eV off, or about 100% of their mean size). On those molecules ωB97M-V (7%) and CCSD(T) (5%) met our marks. The highest step of one atom's removal didn't predict the measured activation energies of eight whole etches of Si and SiO₂, and missed our mark. Three of those, all by halogens or their atoms, had a stage for which no path to a stable product was found, and the other five were off by 0.8 eV on average (about 80%). These checks, and any counts of repeated searches, are from calculations in our DFT code, another code. The quickest 26 of 28 steps that were searched afresh in both codes had the same sort of outcome, though in one a search found only a part of the path. Their r²SCAN+rVV10 barriers and other energies differed by a mean 0.018 eV (under 2%), and by at most 0.05 eV but for two reaction energies (0.13 and 0.28 eV), whose searches probably found different products. The other 2 weren't compared. RPBE has no dispersion term, so can put a state that dispersion binds, as it does a large adsorbed molecule, far too high. The methods' agreement is therefore also counted without it. A value “on a cluster” is a hybrid's on the slab, corrected to the named method on a cluster that is cut from it, and so isn't independent of that hybrid's."}, {"for": ["1, (*Ge)₂GeF₂, bond to *Ge (a back bond)"], "about": "Plane-wave PAW DFT on slabs in VASP 6.6.1, with no zero-point terms. A learned potential proposed the structures, r²SCAN+rVV10 converged them, and any other method is a single point on those. Where 17 saddles from the same search were set against experiments, mostly for small molecules on silicon and metals, r²SCAN+rVV10's energy from the gas was off by 0.38 eV on average (70% of their mean size), and too low in 16. Against seven measured activation energies of eliminations from silanes, halodisilanes and germanes in the gas, r²SCAN+rVV10 with zero-point terms was off by 0.18 eV on average (8%), and missed our mark on the changes between like reactions (0.28 eV off, or about 100% of their mean size). On those molecules ωB97M-V (7%) and CCSD(T) (5%) met our marks. The highest step of one atom's removal didn't predict the measured activation energies of eight whole etches of Si and SiO₂, and missed our mark. Three of those, all by halogens or their atoms, had a stage for which no path to a stable product was found, and the other five were off by 0.8 eV on average (about 80%). These checks, and any counts of repeated searches, are from calculations in our DFT code, another code. The quickest 26 of 28 steps that were searched afresh in both codes had the same sort of outcome, though in one a search found only a part of the path. Their r²SCAN+rVV10 barriers and other energies differed by a mean 0.018 eV (under 2%), and by at most 0.05 eV but for two reaction energies (0.13 and 0.28 eV), whose searches probably found different products. The other 2 weren't compared. RPBE has no dispersion term, so can put a state that dispersion binds, as it does a large adsorbed molecule, far too high. The methods' agreement is therefore also counted without it."}], "members": [{"member": "0, (*Ge)₃GeF, bond to *Ge (a back bond)", "note": "Its own record lists a doubt.", "r²SCAN+rVV10": 0.46, "HSE06-D3(BJ)": 0.72, "rev-vdW-DF2": 0.59, "RPBE": 1.01, "ωB97M-V on a cluster": 0.59}, {"member": "1, (*Ge)₂GeF₂, bond to *Ge (a back bond)", "note": "Its own record lists a doubt. In the surface before the step F74 lies 1.9 Å under Ge46, where it may not get directly from the gas.", "r²SCAN+rVV10": 0.03, "HSE06-D3(BJ)": 0.23, "rev-vdW-DF2": 0.14, "RPBE": 0.4}], "agreement": {"margin": 0.03, "all methods but RPBE and ωB97M-V on a cluster": {"on_each_member's_sign": {"agree": 1, "disagree": 0, "too_close_to_tell": 1}, "on_each_pair's_order": {"agree": 1, "disagree": 0}}, "all methods": {"on_each_member's_sign": {"agree": 1, "disagree": 0, "too_close_to_tell": 1}, "on_each_pair's_order": {"agree": 1, "disagree": 0}}, "HSE06-D3(BJ) against r²SCAN+rVV10": {"on_each_member's_sign": {"agree": 1, "disagree": 0, "too_close_to_tell": 1}, "on_each_pair's_order": {"agree": 1, "disagree": 0}, "mean_difference": 0.23, "mean_absolute_difference_as_percent_of_the_mean_size": 93.9, "mean_absolute_difference_in_changes_between_members_as_percent_of_their_mean_size": 14.0}, "rev-vdW-DF2 against r²SCAN+rVV10": {"on_each_member's_sign": {"agree": 1, "disagree": 0, "too_close_to_tell": 1}, "on_each_pair's_order": {"agree": 1, "disagree": 0}, "mean_difference": 0.12, "mean_absolute_difference_as_percent_of_the_mean_size": 49.0, "mean_absolute_difference_in_changes_between_members_as_percent_of_their_mean_size": 4.7}, "RPBE against r²SCAN+rVV10": {"on_each_member's_sign": {"agree": 1, "disagree": 0, "too_close_to_tell": 1}, "on_each_pair's_order": {"agree": 1, "disagree": 0}, "mean_difference": 0.46, "mean_absolute_difference_as_percent_of_the_mean_size": 187.8, "mean_absolute_difference_in_changes_between_members_as_percent_of_their_mean_size": 41.9}}}]}